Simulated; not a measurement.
{"material": "amorphous Zr₃₉Al₂₅Hf₂₅Y₁₁ oxide", "family": "amorphous high-κ oxides", "design": {"base": "Zr", "second": "Al", "second_percent": 25, "third": "Hf", "third_percent": 25, "fourth": "Y", "fourth_percent": 11, "nitrogen": 0}, "nominal_atomic_percent": {"Al": 8.87, "Hf": 8.87, "O": 64.54, "Y": 3.9, "Zr": 13.83}, "method": "One cell of this glass, which learned potentials quenched from the melt and DFT then relaxed. One cell's values scatter about the glass's. Springs kept the hot anions from pairing. So fast a quench leaves more disorder than a real glass has, and the composition may really crystallise or unmix. VASP then calculated the cells in r²SCAN+rVV10 at one k-point, without spin. A cell counts as relaxed if no force is over 0.15 eV/Å. A learned potential proposes how the ions follow a strain or a field, and directions in which it slides are pinned. That can leave one cell's modulus a fifth too high. The moduli are Voigt's averages, an upper bound. Neighbours are counted within 1.32 times the cation's usual distance to its three nearest anions, and their means are over the cations. The mean bond length averages each kind of bond's median. The formation energy is from the elements' crystals and molecules, whose runs had their own cutoff and k-meshes, with no correction. The electrons' responses are plain r²SCAN's. The spectrum is of independent electrons on a finer mesh, with the empty bands raised by HSE06's shift. Tauc's line is fitted where α is 30,000 to 200,000 per cm, and no gap is given where it ends well below the cells' lowest transitions. The index is at 633 nm, from ε∞ in a finite field, with that spectrum's dispersion.", "check_against_measurements": {"summary": "Against measurements on dense films and bulk glasses of oxides and oxynitrides, this method's mean error, and its root-mean-square error in a change, were: density 1% low and 5% (45 cases); Young's modulus 18% low and 21% (29 cases); index 1% high and 3% (34 cases); dielectric constant κ 3% low and 37% (76 cases); Tauc gap 13% low and 23% (31 cases, and 1 with no value). Over amorphous materials of all sorts, they were 1% high and 2% for 50 bond lengths, and 1% high and 13% for 53 coordination numbers. No formation energy or thermal conductivity was compared.", "properties": {"density": {"bar": "met", "least_change_taken_as_resolved": "12%"}, "Young's modulus": {"bar": "missed, with an error in a change of 21% (23% among films), against a bar of 11% and 64% for predicting no change", "least_change_taken_as_resolved": "26%"}, "refractive index": {"bar": "missed, with an error in a change of 4.1% among films, against a bar of 3.5% and 19% for predicting no change", "least_change_taken_as_resolved": "7%"}, "dielectric constant κ": {"bar": "missed, with an error in a change of 37% (45% among films), against a bar of 15% and 90% for predicting no change", "least_change_taken_as_resolved": "57%"}, "Tauc gap": {"bar": "missed, with an error in a change of 23%, against a bar of 9% and 39% for predicting no change", "least_change_taken_as_resolved": "26%"}, "mean bond length": {"bar": "missed, with an error in a change of 2.7% among films, against a bar of 2% and 22% for predicting no change", "least_change_taken_as_resolved": "4%"}, "mean coordination number": {"bar": "missed, with an error in a change of 13% (15% among films), against a bar of 10% and 69% for predicting no change", "least_change_taken_as_resolved": "17%"}}}, "known_limit": "In the comparison with measurements, five of nine films with much La or Zr had a calculated κ of 1.6 to 1.8 times the measured one, though two of LaLuO₃ had a third too little. So a rise in κ that comes from adding either may not be real.", "atoms_in_the_cell": {"Al": 8, "Hf": 9, "O": 64, "Y": 4, "Zr": 14}, "density_g_per_cm3": 6.13, "youngs_modulus_gpa": 163.055, "mean_coordination": 6.229, "mean_bond_length_angstrom": 2.108, "formation_energy_ev_per_atom": -3.62, "static_dielectric_constant": 18.445, "refractive_index": 2.04, "tauc_gap_ev": 5.25, "bulk_modulus_gpa": 130.975, "shear_modulus_gpa": 63.077, "electronic_dielectric_constant": 4.039, "hse06_gap_between_levels_at_gamma_ev": 4.981, "failures": [], "structure_from_the_learned_potential": {"cubic_cell_side_angstrom": 10.678, "positions_angstrom": {"Al": [[2.577, 10.534, 7.082], [9.272, 8.435, 9.491], [9.446, 5.634, 5.783], [7.406, 0.621, 10.415], [8.547, 8.965, 1.548], [5.221, 1.918, 9.777], [5.349, 10.056, 5.308], [3.156, 0.369, 0.651]], "Hf": [[4.688, 5.363, 9.566], [4.438, 8.146, 7.689], [2.645, 8.472, 2.274], [1.113, 5.282, 7.759], [5.794, 0.474, 2.456], [0.301, 5.854, 3.513], [4.599, 5.348, 2.699], [7.38, 9.394, 7.492], [1.885, 8.333, 9.754]], "O": [[4.187, 3.354, 3.134], [2.795, 4.738, 8.986], [8.915, 7.687, 0.298], [1.224, 3.33, 7.382], [6.498, 6.185, 10.334], [7.381, 1.478, 3.115], [1.012, 5.543, 5.725], [0.555, 4.778, 1.73], [1.243, 0.898, 8.159], [8.849, 4.971, 10.218], [2.823, 6.861, 7.133], [5.568, 6.176, 7.825], [8.861, 9.526, 5.973], [9.827, 10.136, 0.878], [1.739, 7.269, 1.036], [3.838, 7.408, 9.711], [6.129, 8.43, 6.235], [0.128, 9.14, 9.065], [7.647, 5.633, 5.421], [3.426, 1.4, 6.79], [1.681, 7.514, 4.025], [4.314, 7.427, 2.361], [8.777, 1.741, 10.464], [8.343, 7.654, 8.198], [3.781, 4.382, 6.005], [9.281, 1.463, 7.765], [10.256, 0.482, 4.153], [7.279, 4.092, 7.621], [1.145, 10.153, 6.06], [2.448, 5.188, 3.363], [0.502, 4.054, 9.714], [5.17, 3.529, 9.245], [8.371, 10.01, 9.303], [5.933, 1.491, 0.648], [9.846, 4.467, 4.472], [2.925, 9.413, 8.429], [0.954, 6.594, 9.361], [0.062, 2.38, 2.29], [6.557, 1.17, 8.846], [3.97, 5.356, 0.776], [6.685, 0.331, 6.227], [5.863, 8.998, 8.866], [1.343, 9.712, 3.193], [8.99, 9.195, 3.295], [7.121, 7.702, 1.995], [2.435, 3.376, 0.551], [9.707, 5.412, 7.5], [7.115, 10.025, 1.019], [6.571, 5.198, 2.734], [4.931, 6.223, 4.687], [4.685, 0.712, 4.197], [8.533, 3.928, 1.789], [1.945, 2.45, 4.547], [8.654, 2.108, 5.435], [2.458, 1.199, 2.006], [6.081, 3.059, 5.55], [9.312, 6.51, 2.658], [9.844, 7.201, 5.033], [3.593, 1.247, 9.883], [0.682, 1.571, 10.563], [1.959, 9.747, 0.565], [6.474, 9.69, 3.894], [4.321, 9.93, 1.447], [3.892, 9.504, 6.167]], "Y": [[5.624, 8.251, 0.455], [7.555, 7.584, 4.148], [0.329, 1.764, 6.049], [7.885, 3.573, 3.805]], "Zr": [[3.879, 2.435, 5.171], [8.007, 5.871, 1.263], [0.11, 9.096, 4.755], [9.927, 3.25, 0.532], [2.076, 3.161, 2.561], [8.255, 0.231, 4.515], [7.453, 2.135, 7.139], [1.821, 5.332, 0.202], [5.791, 4.98, 6.155], [7.931, 5.674, 8.665], [10.218, 0.487, 9.31], [2.882, 6.176, 5.26], [0.442, 0.43, 2.048], [2.005, 2.603, 9.195]]}}, "structure_relaxed_by_dft": {"cubic_cell_side_angstrom": 10.666, "positions_angstrom": {"Al": [[2.57, 10.536, 7.092], [9.262, 8.426, 9.469], [9.442, 5.632, 5.775], [7.397, 0.61, 10.407], [8.534, 8.944, 1.552], [5.212, 1.903, 9.745], [5.345, 10.047, 5.307], [3.154, 0.368, 0.647]], "Hf": [[4.682, 5.358, 9.553], [4.439, 8.144, 7.683], [2.649, 8.477, 2.273], [1.112, 5.263, 7.751], [5.774, 0.479, 2.459], [0.308, 5.856, 3.503], [4.587, 5.34, 2.699], [7.376, 9.403, 7.484], [1.881, 8.323, 9.746]], "O": [[4.187, 3.338, 3.132], [2.795, 4.734, 8.975], [8.877, 7.674, 0.276], [1.225, 3.316, 7.368], [6.488, 6.166, 10.323], [7.359, 1.481, 3.117], [1.007, 5.554, 5.721], [0.569, 4.767, 1.731], [1.251, 0.883, 8.146], [8.84, 4.948, 10.206], [2.836, 6.856, 7.129], [5.549, 6.183, 7.817], [8.856, 9.53, 5.978], [9.808, 10.11, 0.88], [1.759, 7.264, 1.027], [3.829, 7.391, 9.695], [6.124, 8.428, 6.226], [0.13, 9.133, 9.054], [7.642, 5.626, 5.415], [3.445, 1.407, 6.809], [1.676, 7.508, 4.017], [4.308, 7.412, 2.365], [8.765, 1.734, 10.457], [8.34, 7.653, 8.168], [3.778, 4.388, 6.005], [9.261, 1.455, 7.756], [10.238, 0.483, 4.139], [7.265, 4.098, 7.616], [1.16, 10.148, 6.043], [2.457, 5.182, 3.361], [0.505, 4.051, 9.693], [5.157, 3.514, 9.217], [8.358, 9.997, 9.294], [5.917, 1.48, 0.635], [9.839, 4.47, 4.461], [2.926, 9.407, 8.428], [0.955, 6.587, 9.344], [0.066, 2.376, 2.292], [6.555, 1.152, 8.828], [3.966, 5.348, 0.777], [6.67, 0.335, 6.216], [5.862, 8.985, 8.866], [1.331, 9.7, 3.188], [8.964, 9.18, 3.298], [7.111, 7.693, 1.995], [2.441, 3.363, 0.549], [9.697, 5.4, 7.491], [7.105, 10.014, 1.029], [6.56, 5.193, 2.731], [4.922, 6.218, 4.68], [4.677, 0.712, 4.207], [8.533, 3.925, 1.799], [1.943, 2.437, 4.543], [8.644, 2.106, 5.429], [2.466, 1.187, 2.011], [6.067, 3.053, 5.548], [9.33, 6.52, 2.623], [9.826, 7.192, 5.02], [3.588, 1.232, 9.864], [0.687, 1.57, 10.551], [1.952, 9.74, 0.567], [6.451, 9.677, 3.883], [4.307, 9.91, 1.459], [3.889, 9.502, 6.168]], "Y": [[5.619, 8.233, 0.451], [7.512, 7.572, 4.153], [0.32, 1.76, 6.025], [7.875, 3.567, 3.808]], "Zr": [[3.877, 2.438, 5.174], [7.996, 5.858, 1.263], [0.103, 9.089, 4.754], [9.918, 3.249, 0.524], [2.07, 3.15, 2.56], [8.238, 0.227, 4.503], [7.437, 2.141, 7.128], [1.823, 5.329, 0.2], [5.776, 4.976, 6.159], [7.936, 5.677, 8.656], [10.209, 0.49, 9.29], [2.877, 6.193, 5.252], [0.441, 0.426, 2.038], [2.016, 2.596, 9.182]]}}, "run_times": ["melt and quench on the learned potential PET-MAD-S 1.6 (with VASP's single points, to correct its pressure), 6 runs (99 to 104 atoms): 7,538 to 12,922 s each on 4 vCPUs (AMD EPYC, Intel Xeon).", "r²SCAN+rVV10 relaxation in VASP, 6 runs (99 to 104 atoms): 264 to 439 s each on 16 vCPUs (AMD EPYC, Intel Xeon).", "r²SCAN response to a field in VASP, 4 runs (99 to 104 atoms): 768 to 2,508 s each on 16 vCPUs (AMD EPYC, Intel Xeon).", "r²SCAN+rVV10 force constants in VASP, 4 runs (99 to 104 atoms): 525 to 1,075 s each on 16 vCPUs (AMD EPYC, Intel Xeon).", "r²SCAN+rVV10 elastic constants in VASP, 6 runs (99 to 104 atoms): 896 to 1,449 s each on 16 vCPUs (AMD EPYC, Intel Xeon).", "HSE06 levels in VASP, 4 runs (99 to 104 atoms): 158 to 380 s each on 16 vCPUs (AMD EPYC, Intel Xeon).", "r²SCAN optical spectrum in VASP, 4 runs (99 to 104 atoms): 450 to 997 s each on 16 vCPUs (AMD EPYC, Intel Xeon)."]}